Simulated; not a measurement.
{"what": "The passage of one Nb atom through monolayer 1T-SnS₂ with no defect.", "series": ["Metals through monolayer 1T-SnS₂ with no defect (the metal changes)", "Nb through openings in monolayer 1T-SnS₂ (the opening changes)", "Nb through sheets with no defect (the sheet changes)"], "method": "Plane-wave PAW DFT in our DFT code, with a smooth cutoff about 330 eV, Gaussian smearing of 0.01 eV, a dipole correction and a search for lower electronic states at each minimum and top. Structures, and every value that names no other method, are from r²SCAN+rVV10 on Γ alone, at its own lattice constant. The values of HSE06+rVV10, rev-vdW-DF2, RPBE are single points at those structures, and not their own minima or saddles. HSE06's rVV10 has our DFT code's own fitted damping. RPBE has no dispersion. Each value under energies includes the change that r²SCAN+rVV10 gave on a Γ-centred 3×3 k-mesh. The periodic cell is neutral, with one guest, and the sheet free-standing, with no substrate, metal film or field. Energies are static, with no zero-point or thermal terms, and with collinear spin and no spin–orbit coupling.", "search": "The learned potential PET-MAD-S 1.6 proposed the structures: it dropped the atom on up to ten spots of each face (or of one, where they're alike) and put it at 16 random places in the sheet, all within 2.4 Å of the cell's middle, and relaxed 8 ways through, of which 2 had their minima relaxed in DFT. The minima and tops given here were then relaxed in r²SCAN+rVV10, with every atom free and the cell fixed, the tops by a climbing elastic band. The atom was also dropped on any of the usual sites that those lacked in r²SCAN+rVV10 itself. The path is the lowest over all those hops, which may be joined through copies by symmetry. Hops that looked far lower than the highest weren't climbed. No path was tried on which the atom stays behind in place of one of the sheet's, so a lower route may exist.", "lab_check": "The barriers are unchecked, as we found no measured one for a metal's passage through a known opening. Against related measurements, mostly on supported sheets or bulk crystals, r²SCAN+rVV10 missed two of our marks. Taking a top under the free atom's energy plus 0.3 eV as passable, it gave 4 of 5 reported outcomes (3 of them inferred with DFT's help), but not the only one that was blocked, Au at bilayer silica. For K on graphene it gave a binding 46% (0.46 eV) stronger, and a height just over 7% lower, than those on graphite, against marks of 25% and 7%. It met our marks on 6 bond lengths in graphene's holes (1.2% off on average; 4 are EXAFS fits of N-doped carbon powders) and on adatoms' sites and magnetism (5 of 6 right, but not Co's site).", "known_errors": "The search can miss a lower path or minimum. A second one, with other random starts and twice the effort, moved 5 of 58 random cases' barriers by over 0.1 eV: one down by 0.4 eV (53%), and four up by 8 to 14%. Another learned potential led DFT to a barrier over 0.1 eV lower in 2 of 27 (by 4 to 5%), and to such a deeper minimum in 1 of 28 (by 7% of its binding). Cells about twice as large moved 10 barriers by 0.05 eV on average (1.5% of their mean, but 45% of the smallest), and their binding energies by up to 7%, though the cases that depend most on the k-mesh weren't among them. In 4 cases VASP, on the same structures, differed by up to 0.02 eV in the barrier (at most 8%) and up to 0.13 eV in the binding energy (29% of that one).", "definitions": "A minimum counts if the guest has pulled none of the sheet's atoms from its place, or else only where no other was found. A landing is the lowest such one that an atom dropped from that side relaxed into, which can lie within the sheet, or at which the proposed paths stopped at over 2.0 Å from the middle on that side, if the way from there has the same top. A barrier is the path's top over that landing, so it leaves out the energy to get away again afterwards. The binding energy is the free atom's and the empty sheet's, less that of the deepest minimum that counts, which needn't lie on the path. A height is over the sheet's middle plane, as that lies about the atom. The solid metal is bcc Nb. An atom is out of its place if it has lost over half of its bonds or, except at a landing, if the guest has taken its site. Such exchanges weren't searched for, and can lie much deeper.", "doubts": ["Some of these results are doubtful; see the notes after them."], "empty_sheet": {"cell": "Sn16S32", "unstrained_lattice_constant_A": 3.655, "faces_are_alike": true, "widest_straight_channel_radius_to_the_nuclei_A": 1.21, "cell_moment_muB": {"r²SCAN+rVV10": 0.0, "HSE06+rVV10": 0.0, "rev-vdW-DF2": 0.0, "RPBE": 0.0}, "highest_filled_and_lowest_empty_level_from_the_upper_vacuum_eV": {"r²SCAN+rVV10": [-7.16, -5.14], "HSE06+rVV10": [-7.49, -4.97]}}, "free_atom_moment_muB": {"r²SCAN+rVV10": 5.0, "HSE06+rVV10": 5.0, "rev-vdW-DF2": 5.0, "RPBE": 5.0}, "outcome": "A trap lies on the path, out of which the atom has to climb about 3.8 eV in r²SCAN+rVV10, more than the barrier from above. In r²SCAN+rVV10 the cell's moment is 3 μB at the upper landing and 1 at the top, so the barrier assumes that the spin changes freely on the way.", "energies": {"barrier_from_above_eV": {"r²SCAN+rVV10": 1.82, "HSE06+rVV10": 1.68, "rev-vdW-DF2": 1.16, "RPBE": 1.46}, "binding_energy_eV": {"r²SCAN+rVV10": 5.49, "HSE06+rVV10": 5.67, "rev-vdW-DF2": 6.3, "RPBE": 5.13}, "top_over_the_free_atom_eV": {"r²SCAN+rVV10": -3.61, "HSE06+rVV10": -3.69, "rev-vdW-DF2": -4.98, "RPBE": -3.7}, "top_over_the_deepest_minimum_eV": {"r²SCAN+rVV10": 1.88, "HSE06+rVV10": 1.98, "rev-vdW-DF2": 1.33, "RPBE": 1.43}, "deepest_minimum_over_the_solid_metal_eV": {"r²SCAN+rVV10": 1.27}, "top_over_the_solid_metal_eV": {"r²SCAN+rVV10": 3.15}}, "landing_from_above": {"nearest_neighbours_A": {"S": [2.38, 2.38], "Sn": [2.67]}, "guest_hirshfeld_moment_muB": 1.44, "guest_bader_charge_e": 1.35, "sheet_bonds_opened": ["S–Sn from 2.57 to 3.27 Å", "S–Sn from 2.57 to 3.27 Å", "S–Sn from 2.57 to 3.29 Å"], "largest_move_of_a_sheet_atom_A": 0.61, "cell_moment_muB": {"r²SCAN+rVV10": 3.0, "HSE06+rVV10": 3.0, "rev-vdW-DF2": 2.76, "RPBE": 3.0}, "about_the_moments": "On the finer k-mesh r²SCAN+rVV10 gives the cell 2.76 μB, so these moments, and the splitting of any levels, come partly from the coarser one.", "highest_filled_and_lowest_empty_level_from_the_upper_vacuum_eV": {"r²SCAN+rVV10": [-5.09, -4.94], "HSE06+rVV10": [-5.12, -4.79]}}, "deepest_minimum": {"height_A": -1.17, "nearest_neighbours_A": {"S": [2.3, 2.45, 2.45, 2.67], "Sn": [2.7, 2.7, 3.07]}, "guest_hirshfeld_moment_muB": 0.57, "guest_bader_charge_e": 1.52, "sheet_bonds_opened": ["S–Sn from 2.57 to 3.23 Å", "S–Sn from 2.57 to 3.25 Å", "S–Sn from 2.57 to 3.23 Å", "S–Sn from 2.57 to 3.25 Å"], "largest_move_of_a_sheet_atom_A": 0.64, "cell_moment_muB": {"r²SCAN+rVV10": 1.0, "HSE06+rVV10": 1.0, "rev-vdW-DF2": 1.0, "RPBE": 1.0}, "highest_filled_and_lowest_empty_level_from_the_upper_vacuum_eV": {"r²SCAN+rVV10": [-5.59, -5.06], "HSE06+rVV10": [-5.86, -4.9]}}, "top_of_the_path": {"nearest_neighbours_A": {"S": [2.26, 2.29, 2.45, 2.58], "Sn": [2.72, 2.85, 2.95]}, "guest_hirshfeld_moment_muB": 0.07, "guest_bader_charge_e": 1.65, "sheet_bonds_opened": ["S–Sn from 2.57 to 3.22 Å", "S–Sn from 2.57 to 3.13 Å", "S–Sn from 2.57 to 3.63 Å", "S–Sn from 2.57 to 4.00 Å", "S–Sn from 2.57 to 3.25 Å"], "largest_move_of_a_sheet_atom_A": 1.94, "cell_moment_muB": {"r²SCAN+rVV10": 1.0, "HSE06+rVV10": 1.0, "rev-vdW-DF2": 1.0, "RPBE": 1.0}, "about_the_moments": "On the finer k-mesh r²SCAN+rVV10 gives the cell 0.77 μB, so these moments, and the splitting of any levels, come partly from the coarser one.", "highest_filled_and_lowest_empty_level_from_the_upper_vacuum_eV": {"r²SCAN+rVV10": [-5.39, -5.24], "HSE06+rVV10": [-5.43, -5.08]}, "energy_of_bending_the_sheet_alone_eV": 7.13}, "lower_minimum_with_an_atom_of_the_sheet_out_of_its_place": {"under_the_deepest_that_counts_eV": 2.29, "height_A": 0.35, "from_the_axis_A": 1.84, "nearest_neighbours_A": {"S": [2.37, 2.37, 2.38, 2.62, 2.62, 2.66]}, "sheet_bonds_opened": ["S–Sn from 2.57 to 4.95 Å", "S–Sn from 2.57 to 4.95 Å", "S–Sn from 2.57 to 4.95 Å"]}, "path": {"about": "From above to below, in r²SCAN+rVV10, without the finer mesh. Energies count from the landing from above, and the images' include the smearing's entropy.", "steps": [{"minimum_eV": 0.0, "nearest_neighbours_A": {"S": [2.38, 2.38, 2.4], "Sn": [2.67]}}, {"hop": "climbed", "top_eV": 0.53, "images_height_A": [2.4, 2.22, 1.74, 0.86, 0.59, 0.35], "images_eV": [0.0, 0.13, 0.53, 0.42, -1.36, -2.37], "images_cell_moment_muB": [3.0, 1.0, 1.0, 1.0, 1.0, 1.0]}, {"minimum_eV": -2.37, "height_A": 0.35, "nearest_neighbours_A": {"S": [2.37, 2.37, 2.38, 2.62, 2.62, 2.66]}}, {"hop": "climbed", "top_eV": 0.3, "images_height_A": [0.35, 0.36, 0.18, -0.2, -0.63, -0.79, -0.91], "images_eV": [-2.37, -1.95, -1.09, -0.22, 0.3, 0.27, 0.26], "images_cell_moment_muB": [1.0, 1.0, 1.0, 1.0, 1.0, 1.0, 1.0]}, {"minimum_eV": 0.26, "height_A": -0.91, "nearest_neighbours_A": {"S": [2.26, 2.3, 2.38, 2.44], "Sn": [2.8]}}, {"hop": "climbed", "top_eV": 1.48, "images_height_A": [-0.91, -0.76, -0.72, -0.89, -1.04, -1.18, -1.68, -1.85], "images_eV": [0.26, 0.27, 1.08, 1.48, 0.48, -0.08, 0.14, -0.17], "images_cell_moment_muB": [1.0, 1.0, 1.0, 1.0, 1.0, 1.0, 1.0, 1.0], "its_dips_relaxed": [{"minimum_eV": -0.08, "height_A": -1.17, "nearest_neighbours_A": {"S": [2.3, 2.45, 2.45, 2.67], "Sn": [2.7, 2.7, 3.07]}}]}, {"minimum_eV": -0.17, "height_A": -1.85, "nearest_neighbours_A": {"S": [2.14, 2.38, 2.38], "Sn": [2.81, 2.81, 3.18]}}, {"hop": "climbed", "top_eV": 0.59, "images_height_A": [-1.85, -1.79, -1.8, -1.94, -2.12, -2.4], "images_eV": [-0.17, -0.12, -0.07, 0.59, 0.32, 0.0], "images_cell_moment_muB": [1.0, 1.0, 1.0, 1.0, 1.0, 3.0]}, {"minimum_eV": 0.0, "nearest_neighbours_A": {"S": [2.38, 2.38, 2.4], "Sn": [2.67]}}], "higher_paths_tops_eV": [1.76, 1.76]}, "structures": {"about": "Cartesian positions in Å, from r²SCAN+rVV10, of the guest and of 24 of the sheet's atoms about its way.", "cell": [[14.62, 0.0, 0.0], [-7.31, 12.662, 0.0], [0.0, 0.0, 17.0]], "empty": ["Sn -0.91 1.58 0.00", "S 0.91 0.53 1.46", "S -0.91 -0.53 -1.46", "Sn -2.74 4.75 0.00", "S -0.91 3.69 1.46", "S -2.74 2.64 -1.46", "Sn 0.91 -1.58 0.00", "S 2.74 -2.64 1.46", "S 0.91 -3.69 -1.46", "Sn 2.74 1.58 0.00", "S 4.57 0.53 1.46", "S 2.74 -0.53 -1.46", "Sn 0.91 4.75 0.00", "S 2.74 3.69 1.46", "S 0.91 2.64 -1.46", "Sn 4.57 -1.58 0.00", "S 4.57 2.64 -1.46", "Sn -4.57 1.58 0.00", "S -2.74 0.53 1.46", "S -4.57 -0.53 -1.46", "Sn -0.91 -4.75 0.00", "Sn -2.74 -1.58 0.00", "S -0.91 -2.64 1.46", "S -2.74 -3.69 -1.46"], "landing_from_above": ["Nb -0.93 1.58 2.07", "Sn -0.93 1.58 -0.61", "S 1.12 0.44 1.67", "S -0.94 -0.66 -1.60", "Sn -2.77 4.79 0.01", "S -0.88 3.92 1.67", "S -2.87 2.68 -1.60", "Sn 0.94 -1.62 0.01", "S 2.77 -2.67 1.49", "S 0.92 -3.72 -1.46", "Sn 2.79 1.58 0.01", "S 4.60 0.53 1.49", "S 2.77 -0.52 -1.45", "Sn 0.94 4.79 0.01", "S 2.72 3.68 1.46", "S 1.03 2.71 -1.57", "Sn 4.58 -1.59 0.02", "S 4.58 2.63 -1.47", "Sn -4.62 1.59 0.00", "S -2.97 0.39 1.67", "S -4.56 -0.52 -1.45", "Sn -0.91 -4.76 0.00", "Sn -2.76 -1.63 0.00", "S -0.94 -2.64 1.47", "S -2.75 -3.71 -1.47"], "deepest_minimum": ["Nb 0.91 0.82 -1.25", "Sn -1.16 1.77 0.20", "S 0.92 0.23 1.35", "S -0.81 -0.89 -1.61", "Sn -2.78 4.80 0.00", "S -0.88 3.85 1.47", "S -2.87 2.71 -1.45", "Sn 0.91 -1.90 0.17", "S 2.81 -2.76 1.54", "S 0.91 -3.83 -1.41", "Sn 2.98 1.77 0.20", "S 4.63 0.53 1.52", "S 2.64 -0.89 -1.61", "Sn 0.91 4.83 -0.17", "S 2.71 3.85 1.47", "S 0.91 3.00 -1.99", "Sn 4.56 -1.58 -0.02", "S 4.70 2.71 -1.44", "Sn -4.62 1.61 0.03", "S -2.80 0.53 1.52", "S -4.57 -0.48 -1.46", "Sn -0.94 -4.82 0.05", "Sn -2.73 -1.58 -0.02", "S -0.98 -2.75 1.54", "S -2.72 -3.71 -1.47"], "top_of_the_path": ["Nb 0.93 0.73 -1.16", "Sn -1.20 1.78 0.17", "S 1.39 0.54 1.04", "S -0.88 -0.85 -1.64", "Sn -2.79 4.81 0.19", "S -0.90 3.74 1.62", "S -2.87 2.75 -1.37", "Sn 0.88 -1.95 0.06", "S 2.78 -2.62 1.52", "S 0.81 -3.98 -1.29", "Sn 3.69 1.27 -1.67", "S 4.35 0.72 0.84", "S 2.46 -1.23 -1.85", "Sn 0.97 4.81 0.12", "S 2.69 3.65 1.39", "S 0.88 2.90 -1.88", "Sn 4.55 -1.62 -0.13", "S 5.13 3.19 -1.78", "Sn -4.62 1.61 0.10", "S -2.79 0.50 1.55", "S -4.54 -0.44 -1.45", "Sn -0.98 -4.82 0.29", "Sn -2.80 -1.58 0.02", "S -0.96 -2.58 1.61", "S -2.73 -3.72 -1.32"]}, "notes_on_the_results": {"doubts": ["The finer k-mesh moved r²SCAN+rVV10's binding energy from 5.82 to 5.49 eV, so it probably depends on the cell's size too.", "The finer k-mesh moved r²SCAN+rVV10's barrier from 1.48 to 1.82 eV, so it probably depends on the cell's size too. On that mesh the guest leaves a band partly filled, which at this coverage costs an energy that a lone atom wouldn't pay."]}, "run_times": ["relaxation with r²SCAN+rVV10 in our DFT code (3 atoms): 7 s on 8 vCPUs (AMD EPYC).", "starting structures, relaxed by the learned potential PET-MAD-S 1.6 (48 atoms): 23 s on 4 vCPUs (AMD EPYC).", "r²SCAN+rVV10 relaxations in our DFT code, with searches for lower electronic states, 15 runs (48 to 49 atoms): 19 to 521 s each on 16 vCPUs (AMD EPYC, Intel Xeon).", "a search for resting places and paths, by the learned potential PET-MAD-S 1.6 (49 atoms): 1,029 s on 8 vCPUs (AMD EPYC).", "r²SCAN+rVV10 climbing elastic band in our DFT code, with a search for lower electronic states at its top, 8 runs (49 atoms): 501 to 1,558 s each on 16 vCPUs (AMD EPYC, Intel Xeon).", "single points in our DFT code, with searches for lower electronic states, by r²SCAN+rVV10, rev-vdW-DF2, RPBE, 5 runs (1 to 49 atoms): 71 to 550 s each on 16 vCPUs (AMD EPYC, Intel Xeon).", "HSE06+rVV10 single point in our DFT code, started from r²SCAN+rVV10's, with searches for lower electronic states, 3 runs (49 atoms): 19 to 31 s each on one H100.", "single points in our DFT code, with searches for lower electronic states, by r²SCAN+rVV10 (48 atoms): 91 s on 16 vCPUs (AMD EPYC).", "HSE06+rVV10 single point in our DFT code, started from r²SCAN+rVV10's, with searches for lower electronic states, 2 runs (1 to 48 atoms): 16 to 22 s each on one H200.", "r²SCAN+rVV10 relaxation of the solid metal in our DFT code (1 atoms): 13 s on 8 vCPUs (AMD EPYC)."]}